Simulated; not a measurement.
{"formula": "SrSiO3", "space_group": "P2_12_12_1", "property": "dielectric response", "method": {"name": "r²SCAN perturbation theory, at 0 K", "program": "dft", "known_error": "In our tests against measurements, in r²SCAN, electronic permittivities of main-group and closed-shell compounds were typically 4% too high (65 crystals), and static ones under 20 were 4% off (85, mostly measured at room temperature)."}, "notes": ["The indices and the reflectance, at normal incidence, hold well below the gap and above the vibrations, and the polarisability is by Clausius and Mossotti's relation. A single permittivity is a mean over directions, and the single index and the reflectance follow from the mean electronic permittivity. The principal indices are listed lowest first, and the birefringence is their spread.", "Tensors have x along a and y in the plane of a and b, and a Born tensor is that of the atom at its site's listed position, with a row for each direction of the field. An element's sites are numbered in the structure's order.", "The listed frequencies are harmonic, at Γ and transverse, with each degenerate set given once. Stability away from Γ wasn't calculated.", "The static permittivity is for a cell that keeps its shape, so it leaves out any part from a piezoelectric strain.", "The remaining notes are on the crystal's structure and ground state.", "The gap in r²SCAN is typically 20 to 30% too narrow, by our tests."], "caution": "The crystal's structure or ground state is in some doubt; see the notes after the results.", "values": {"static_permittivity": 9.91, "electronic_permittivity": 2.75, "ionic_permittivity": 7.17, "refractive_index": 1.66, "principal_refractive_indices": [1.652, 1.658, 1.66], "birefringence": 0.008, "reflectance_below_the_gap": 0.061, "electronic_polarisability_Å3_per_formula_unit": 6.24, "static_permittivity_tensor": [[10.5, 0, 0], [0, 9.46, 0], [0, 0, 9.78]], "electronic_permittivity_tensor": [[2.76, 0, 0], [0, 2.73, 0], [0, 0, 2.75]], "born_charges_e": [{"site": "Sr", "mean": 2.46, "tensor": [[2.5, 0.02, 0.01], [0.01, 2.41, -0.08], [-0.02, -0.15, 2.48]]}, {"site": "Si", "mean": 2.96, "tensor": [[3.08, 0.01, -0.08], [0.12, 2.91, 0], [0.24, -0.16, 2.89]]}, {"site": "O1", "mean": -1.83, "tensor": [[-2.31, 0.25, -0.56], [0.24, -1.43, 0.23], [-0.44, 0.12, -1.75]]}, {"site": "O2", "mean": -1.8, "tensor": [[-1.74, -0.12, 0.01], [-0.15, -2.18, -0.07], [-0.06, -0.1, -1.49]]}, {"site": "O3", "mean": -1.79, "tensor": [[-1.53, 0.11, -0.08], [0.1, -1.71, 0.15], [-0.14, 0.21, -2.12]]}], "infrared_active_frequencies_cm-1": [54, 79, 92, 101, 106, 122, 136, 150, 151, 172, 174, 174, 205, 216, 222, 262, 263, 288, 324, 331, 363, 400, 416, 419, 422, 510, 529, 532, 537, 538, 610, 746, 759, 879, 893, 904, 969, 971, 992, 1024, 1042, 1052], "permittivity_that_each_adds": [0.5, 0.5, 0.15, 0.45, 0.24, 1.08, 0.7, 0.87, 0.19, 0.08, 0.45, 0.14, 0.11, 0.22, 0.14, 0.01, 0.01, 0.03, 0.0, 0.0, 0.07, 0.19, 0.16, 0.03, 0.07, 0.14, 0.05, 0.01, 0.01, 0.0, 0.05, 0.05, 0.0, 0.13, 0.04, 0.01, 0.01, 0.06, 0.13, 0.04, 0.0, 0.03], "other_optical_frequencies_cm-1": [62, 88, 115, 124, 186, 204, 259, 362, 408, 422, 498, 609, 879, 966, 1020], "highest_polar_longitudinal_frequency_cm-1": 1100}, "measured": ["Measured on SrSiO3 (monoclinic): refractive index 1.599 (at 589 nm, smaller of two listed indices).", "Measured on SrSiO3 (monoclinic): refractive index 1.637 (at 589 nm, larger of two listed indices).", "Measured on SrSiO3 (C2/c): static permittivity 7 (approximate value)."], "structure": {"cell": {"a": 4.415, "b": 5.367, "c": 11.998}, "sites": [["Sr", "4a", 0.2197, 0.1797, 0.3613], ["Si", "4a", 0.1724, 0.8109, 0.5759], ["O", "4a", 0.1947, 0.2812, 0.9521], ["O", "4a", 0.2342, 0.1035, 0.5886], ["O", "4a", 0.2519, 0.6266, 0.6761]], "relaxed_in": "r²SCAN", "starting_structure": "a calculated one from the Open Quantum Materials Database"}, "ground_state": {"method": "r²SCAN", "program": "dft", "energy_above_hull_meV_per_atom": 45, "magnetic_order": "none"}, "notes_on_the_results": {"notes": ["Of the 7.17 that the ions add to the mean permittivity, 1.08 comes from the vibration at 122 cm⁻¹ (kinetic energy 61% Sr, 29% O and 11% Si), 0.87 from that at 150 cm⁻¹ (50% O, 32% Sr and 18% Si) and 0.70 from that at 136 cm⁻¹ (47% O, 37% Sr and 16% Si). The lowest vibration that adds 0.1 or more is at 54 cm⁻¹ (51% Sr, 30% O and 19% Si), and adds 0.50. The polar vibrations' mean frequency, weighted by what each adds and taken over inverse squares, is 116 cm⁻¹.", "The lowest optical vibration's kinetic energy is 51% Sr, 30% O and 19% Si, and the highest one's 56% O and 44% Si.", "The remaining notes are on the crystal's structure and ground state.", "The crystal lies 45 meV per atom above another structure of this formula, a measured one (COD 2006166) in space group C2/c."]}, "run_times": {"this_property": ["r²SCAN DFPT Γ-point phonons, permittivity and Born charges with their ground state (20 atoms, 40 k-points, further k-points of its own for the field's response): 59 s on 16 vCPUs (Intel Xeon)."]}}